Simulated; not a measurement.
{"formula": "NiI2", "space_group": "R-3m", "property": "relaxed structure and ground state", "method": {"name": "LDA", "program": "dft", "in_general": "The crystal is relaxed with density functional theory in a plane-wave PAW code, using LDA, the local density approximation, with spin. DFT starts from a learned potential's guess (PET-MAD or PET-OMat) where that lies near the starting structure, and from the starting structure too where the guess goes far. A few collinear magnetic orders are tried wherever a moment survives, and the relaxation keeps the starting symmetry unless such an order lowers it. All this is at 0 K, for perfectly ordered crystals, without zero-point energy, spin–orbit coupling, a Hubbard U or long-range dispersion forces.", "caveats": ["The ground state's runs didn't search the filling of the open d or f shell, so a state of lower energy, perhaps with a gap, may have been missed.", "Its PAW files were made for PBE, and in tests two programs' LDA formation energies typically differed by 0.01 eV per atom, and by 0.02 in oxides."]}, "structure": {"cell": {"a": 3.804, "c": 18.033}, "sites": [["Ni", "3a", 0, 0, 0], ["I", "6c", 0, 0, 0.2526]], "relaxed_in": "LDA", "starting_structure": "a calculated one from the Materials Project", "before_relaxation": {"space_group": "R-3m", "cell": {"a": 3.955, "c": 21.024}, "sites": [["Ni", "3a", 0, 0, 0], ["I", "6c", 0, 0, 0.2605]]}}, "values": {"volume_Å3_per_atom": 25.11, "density_g_per_cm3": 6.89, "formation_energy_eV_per_atom": -0.083, "band_gap_eV": 0.0, "magnetic_order": "antiferromagnetic", "net_spin_moment_μB_per_formula_unit": 0.0, "largest_atomic_spin_moment_μB": 0.91}, "notes_on_the_results": {"notes": ["Relaxed NiI₂: space group R-3m, 3 atoms in the primitive cell, 25.11 Å³ per atom, 6.89 g/cm³", "Neighbours: Ni has 6 I at 2.64 Å [NiI₆ octahedron]. I has 3 Ni at 2.64 Å. The shortest Ni–Ni distance is 3.80 Å.", "The strongest bonds, judged by their lengths, form layers, and the shortest contact between those is I–I at 3.80 Å.", "Formation energy: −0.083 eV per atom, from ferromagnetic fcc Ni (space group Fm-3m) and solid I₂ (space group Cmce).", "Magnetism: antiferromagnetic, with no net moment. Spins are parallel out to 3.80 Å, and opposed in all of the Ni–Ni pairs at 6.40 Å and in none at 6.59 Å. The spins form alternating (001) layers, 6.0 Å apart. The moments within atomic spheres, whose radii are about 0.4 of each atom's shortest bond and so grow with it, are Ni ±0.91, I ±0.16 μB.", "This is the lowest state found from ten collinear starts. On the structure relaxed from parallel spins, rougher runs with fewer k-points give the states these energies in meV per Ni, by the share of Ni–Ni pairs that are opposed: this order (none at 3.76 Å and all at 6.38 Å), −60; 2/3 at 3.76 Å and 1/3 at 6.38 Å, −41; parallel (0.7 μB on Ni), −33; 2/3 at 3.76 Å and 2/3 at 6.38 Å (0.6 μB on Ni), −13.8; no moments, 0. With each relaxed and with the full k-points, this state lies 42 meV per Ni below the state without moments.", "Band gap (LDA): none, so it is a metal. The density of states at the Fermi level, averaged over about 0.1 eV, is 0.63 per eV per atom."]}, "run_times": {"this_calculation": ["LDA single point, 12 runs: from 2 s (3 atoms, 256 k-points, spin-polarised, light settings) to 31 s (6 atoms, 128 k-points, spin-polarised, light settings) on 4 vCPUs, summing to 96 s.", "LDA single point, 3 runs (spin-polarised): from 12 s (6 atoms, 675 k-points) to 1.7 min (3 atoms, 2,916 k-points) on 16 vCPUs (AMD EPYC), summing to 2.8 min.", "LDA relaxation, 9 runs: from 9 s (3 atoms, 500 k-points, spin-polarised, 2 steps) to 3.7 min (3 atoms, 400 k-points, spin-polarised, 14 steps) on 4 vCPUs (AMD EPYC), summing to 8.7 min.", "LDA relaxation, 6 runs: from 22 s (6 atoms, 675 k-points, spin-polarised, 5 steps) to 1.8 min (6 atoms, 256 k-points, spin-polarised, 9 steps) on 16 vCPUs, summing to 5.2 min.", "LDA single point with band energies (6 atoms, 675 k-points, bands at 160 k-points, spin-polarised): 16 s on 16 vCPUs (AMD EPYC).", "Together these used 2.9 vCPU-hours."]}}